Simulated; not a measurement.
{"formula": "Cu2ZnB2O6", "space_group": "P2_1/c", "property": "magnetic ground state among collinear orders", "method": {"name": "r²SCAN", "program": "dft", "known_error": "On insulators without a U in our tests, it told rightly whether a magnet has a net moment or is an antiferromagnet in 124 of 135, missed measured ordered moments by 0.4 μB on average, and gave an order to 9 of 22 that really have none. Its competing phases and elements may have used one too. Put on one zero, their energies agreed within 0.13 meV per atom in nine of ten, but about one magnetic run in fifty ended in another state."}, "notes": ["The moments are spins alone, and a site's is that within a sphere whose radius is about 0.4 of its atom's shortest bond.", "A label such as Cu1 counts that element's sites, in the structure's order."], "caution": "Some of these results are doubtful; see the notes after them.", "values": {"magnetic_order": "antiferromagnetic", "kind_of_order_is_decided_in_this_method": true, "net_moment_μB_per_formula_unit": 0.0, "site_moments_μB": {"Cu1": [0.67, -0.67], "Cu2": [0.67, -0.67], "O1": [0.06, -0.06], "O3": [0.18, -0.18], "O4": [0.06, -0.06], "O5": [0.06, -0.06], "O6": [0.04, -0.04]}, "list_of_orders": [{"order": "spins opposed in all of the Cu2–Cu2 pairs at 2.98 Å, none of the Cu1–Cu2 pairs at 3.23 Å, all of the Cu1–Cu1 pairs at 3.28 Å and none at 4.62 Å", "energy_meV_per_magnetic_atom": -12.4}, {"order": "the ground state's order (spins opposed in all of the Cu2–Cu2 pairs at 2.98 Å, none of the Cu1–Cu2 pairs at 3.23 Å, none of the Cu1–Cu1 pairs at 3.28 Å and all at 4.62 Å)", "energy_meV_per_magnetic_atom": -12.3}, {"order": "spins opposed in all of the Cu2–Cu2 pairs at 2.98 Å, 1/4 of the Cu1–Cu2 pairs at 3.23 Å, none of the Cu1–Cu1 pairs at 3.28 Å and half at 4.62 Å", "energy_meV_per_magnetic_atom": -10.2}, {"order": "parallel spins", "energy_meV_per_magnetic_atom": 0}]}, "structure": {"cell": {"a": 3.284, "b": 14.832, "c": 9.229, "beta": 96}, "sites": [["Cu", "4e", 0.1531, 0.2393, 0.1243], ["Cu", "4e", 0.1958, 0.0437, 0.6367], ["Zn", "4e", 0.2725, 0.6387, 0.6353], ["B", "4e", 0.3141, 0.6521, 0.0958], ["B", "4e", 0.3382, 0.079, 0.166], ["O", "4e", 0.1367, 0.1156, 0.0443], ["O", "4e", 0.1733, 0.573, 0.037], ["O", "4e", 0.1919, 0.1561, 0.7376], ["O", "4e", 0.2684, 0.7336, 0.0305], ["O", "4e", 0.4026, 0.507, 0.704], ["O", "4e", 0.4764, 0.1512, 0.2632]], "relaxed_in": "r²SCAN", "starting_structure": "a calculated one from the Materials Cloud three-dimensional crystals database, as copied in the data set Massive Atomic Diversity"}, "ground_state": {"method": "r²SCAN", "program": "dft", "energy_above_hull_meV_per_atom": 56}, "notes_on_the_results": {"notes": ["By their coarse meshes of k-points, the list's energies can be several meV off.", "Spins are opposed in all of the Cu2–Cu2 pairs at 3.00 Å and in none of the Cu1–Cu2 pairs at 3.22 Å. The spins form (001) layers 2.2 to 2.4 Å apart, two up and two down.", "This is the lowest state found from 49 collinear starts. The list's distances and energies, per Cu, are from rougher runs with fewer k-points, on the structure relaxed from parallel spins. With the two compared states relaxed and with the full k-points, this state lies 13.0 meV per Cu below parallel spins. The order that is lowest in the list has no final run to set against this one, so the pattern of the opposed spins is in doubt. The list leaves out further states, from −8.5 up.", "Without a U, the gap in r²SCAN of a compound with moments on an open d shell can be several times too narrow."]}}